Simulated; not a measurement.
{"formula": "C19H16ClNO2", "space_group": "P-1", "property": "refractive index and optical absorption", "method": {"name": "r²SCAN+rVV10 by independent particles, moved to HSE06's gap, without excitons, local fields, phonons or spin–orbit coupling", "program": "dft", "known_error": "In our tests on three crystals of molecules or rare-gas atoms the refractive index was 6 to 9% too high, partly because their relaxed cells are denser than the measured ones."}, "notes": ["Local fields, which are strong in a molecule or a molecular ion, would lower the index most along its bonds, and can halve the birefringence, though they hardly changed a carbonate's.", "The onsets rest on HSE06's gap, which is too narrow in such crystals, and leave out excitons, which lower a real edge and so take back much of that error, or reverse it. In our two tests, that gap lay 0.3 and 0.4 eV above the measured edge of absorption.", "Coordinates of k are in the reciprocal axes of the conventional cell.", "The remaining notes are on the crystal's structure and ground state.", "In a crystal of molecules, the gap in r²SCAN+rVV10 was typically 35 to 45% narrower than by G₀W₀ in our tests."], "structure": {"cell": {"a": 7.953, "b": 10.059, "c": 10.48, "alpha": 109.2, "beta": 103.17, "gamma": 95.22}, "sites": [["C", "2i", 0.0174, 0.2839, 0.4019], ["C", "2i", 0.0494, 0.8751, 0.6545], ["C", "2i", 0.1336, 0.7096, 0.2877], ["C", "2i", 0.1781, 0.4383, 0.3241], ["C", "2i", 0.1868, 0.5941, 0.1803], ["C", "2i", 0.2055, 0.0886, 0.0208], ["C", "2i", 0.2101, 0.4615, 0.1977], ["C", "2i", 0.2364, 0.9634, 0.043], ["C", "2i", 0.2547, 0.5174, 0.9686], ["C", "2i", 0.2585, 0.355, 0.0978], ["C", "2i", 0.281, 0.5494, 0.8524], ["C", "2i", 0.28, 0.3814, 0.9763], ["C", "2i", 0.2948, 0.2216, 0.1197], ["C", "2i", 0.3253, 0.4504, 0.7455], ["C", "2i", 0.3271, 0.281, 0.866], ["C", "2i", 0.3449, 0.3155, 0.753], ["C", "2i", 0.3591, 0.9694, 0.1637], ["C", "2i", 0.417, 0.227, 0.2417], ["C", "2i", 0.4495, 0.1013, 0.2627], ["H", "2i", 0.049, 0.067, 0.3062], ["H", "2i", 0.0161, 0.6685, 0.3102], ["H", "2i", 0.0794, 0.6541, 0.5617], ["H", "2i", 0.0756, 0.9078, 0.5703], ["H", "2i", 0.1074, 0.7955, 0.2484], ["H", "2i", 0.1067, 0.0842, 0.9286], ["H", "2i", 0.1376, 0.314, 0.487], ["H", "2i", 0.1712, 0.9047, 0.7388], ["H", "2i", 0.1623, 0.8607, 0.968], ["H", "2i", 0.2374, 0.7519, 0.3865], ["H", "2i", 0.2651, 0.6544, 0.85], ["H", "2i", 0.3432, 0.4741, 0.6553], ["H", "2i", 0.349, 0.1779, 0.8704], ["H", "2i", 0.3803, 0.8708, 0.1801], ["H", "2i", 0.4864, 0.3292, 0.3207], ["H", "2i", 0.4549, 0.8933, 0.6428], ["O", "2i", 0.056, 0.3226, 0.2883], ["O", "2i", 0.2519, 0.5167, 0.4442], ["N", "2i", 0.2083, 0.6198, 0.0694], ["Cl", "2i", 0.3907, 0.1891, 0.6117]], "relaxed_in": "r²SCAN+rVV10", "starting_structure": "a measured one from the Crystallography Open Database"}, "values": {"refractive_index_at_long_wavelengths": 1.82, "electronic_permittivity": 3.31, "refractive_index_at_589_nm": 1.89, "refractive_index_at_589_nm_by_polarisation": {"nearly perpendicular to the bc plane": 1.64, "at 9° from b": 1.95, "at 27° from c": 2.05}, "birefringence_at_long_wavelengths": 0.344, "birefringence_at_589_nm": 0.411, "abbe_number": 15, "onset_of_direct_absorption_at_1_per_μm_eV": 3.78, "onset_above_band_gap_eV": 0.04, "onset_of_direct_absorption_at_10_per_μm_eV": 3.86, "direct_absorption_at_589_nm_per_μm": 0, "efficiency_of_an_ideal_solar_cell_0.5_μm_thick_by_direct_absorption_percent": 0.3}, "ground_state": {"method": "r²SCAN+rVV10", "program": "dft", "energy_above_hull_meV_per_atom": 213, "magnetic_order": "none"}, "notes_on_the_results": {"notes": ["Every transition is moved up by 0.69 eV, which makes the least direct gap 3.78 eV, as in HSE06. The band gap in HSE06 is 3.74 eV, and without phonons nothing is absorbed between the two.", "The transition across r²SCAN+rVV10's least direct gap, at a point near k = (0.38, −0.39, 0), is weak: its Kane energy 2|p|²/m is 0.15 eV, as a mean over polarisations. The first transition at that point whose mean Kane energy is 1 eV or more lies 0.50 eV higher. But absorption is strong just above that gap, so the transition across the least direct gap doesn't describe the edge.", "Some polarisation reaches 1 per μm at 3.78 eV, and at 4.22 eV all of them do, a spread of 0.44 eV. The first polarisation lies at 14° from b and the last at 37° from b, 24° apart.", "Up to 11 eV, the mean ε₂, smoothed by 0.1 eV, has peaks of 2.3 at 4.0 eV, 4.5 at 4.6 eV, 3.9 at 6.0 eV and 1.2 at 8.2 eV.", "The remaining notes are on the crystal's structure and ground state.", "Its volume ends 8% smaller than in the measured structure from which it began. The calculation leaves out thermal and zero-point expansion."]}, "run_times": {"this_property": ["HSE06 single point with band energies (78 atoms, 8 k-points, bands at 7 k-points): 74 s on 32 vCPUs (Intel Xeon).", "r²SCAN+rVV10 single point with independent-particle optics (78 atoms, 36 k-points, 301 bands, k·p interpolation between the k-points): 55 s on 16 vCPUs (AMD EPYC).", "r²SCAN+rVV10 single point with independent-particle optics (78 atoms, 36 k-points, 1 k-point for the optics, 108 empty bands): 50 s on 16 vCPUs (Intel Xeon).", "Together these used 67 vCPU-minutes."]}}